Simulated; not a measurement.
{"formula": "Mg3Ag2Bi", "space_group": "P4/mmm", "property": "electric field gradients and quadrupole couplings", "method": {"name": "r²SCAN", "program": "dft", "known_error": "In our tests on 74 crystals, 83 quadrupole couplings of various elements lay typically 10% from the measured ones, and within 25% four times in five, though small ones can be far off."}, "notes": ["The gradients are for atoms at rest. Vzz is the tensor's principal value of largest size. A coupling is the size of eQVzz/h, for the isotope's tabulated quadrupole moment Q (Stone, IAEA, INDC(NDS)-0833, 2021, and for Bi arXiv:2503.19488). A site's number counts its element's sites in the structure's order. The gradients are calculated with harder PAW data than usual, which can change the gradients at elements other than Bi by about a tenth.", "Spin–orbit coupling is left out, which can move the gradients at and beside Bi. In our tests it moved some heavy elements' by next to nothing, and Bi's in Bi₂Se₃ by over half."], "caution": "Some of these results are doubtful; see the notes after them.", "structure": {"cell": {"a": 3.358, "c": 11.162}, "sites": [["Mg", "1a", 0, 0, 0], ["Mg", "2g", 0, 0, 0.2882], ["Ag", "2h", 0.5, 0.5, 0.1421], ["Bi", "1d", 0.5, 0.5, 0.5]], "relaxed_in": "r²SCAN", "starting_structure": "a calculated one from the Alexandria database"}, "values": {"sites": {"Mg1": {"Vzz_1e21_V_per_m2": 0.56, "asymmetry": 0.0, "isotope": "25Mg", "quadrupole_coupling_size_MHz": 2.67, "highest_NQR_line_MHz": 0.802}, "Mg2": {"Vzz_1e21_V_per_m2": 0.33, "asymmetry": 0.0, "isotope": "25Mg", "quadrupole_coupling_size_MHz": 1.58, "highest_NQR_line_MHz": 0.474}, "Ag": {"Vzz_1e21_V_per_m2": null}, "Bi": {"Vzz_1e21_V_per_m2": -22.2, "asymmetry": 0.0, "Vzz_axis": "along c", "isotope": "209Bi", "quadrupole_coupling_size_MHz": 227, "highest_NQR_line_MHz": 37.8}}}, "ground_state": {"method": "r²SCAN", "program": "dft", "energy_above_hull_meV_per_atom": 98, "magnetic_order": "none"}, "notes_on_the_results": {"notes": ["In 10²¹ V/m², Vzz comes out as +0.48 (asymmetry 0.00) at Ag. That isn't given as a value, since it changes much with the k-points.", "At Bi, a coarser mesh of k-points changes the gradient by 6%.", "By Löwdin's projections, Bi's p orbital along the axis of Vzz holds 1.53 electrons, and the two across it 1.20 each on average. These counts move charge from anions to cations, so they compare only between sites with like neighbours, and to about 0.03 electron. In our tests such counts followed large changes of a gradient, but not always those of about 10%.", "At Mg1 and Mg2, a coarser mesh of k-points may change the gradient by up to a quarter, or by 0.04 × 10²¹ V/m² where it is small."]}, "run_times": {"this_property": ["r²SCAN single point with electric field gradients (6 atoms, 3,240 k-points, 800 eV cutoff): 24 s on 16 vCPUs (Intel Xeon).", "r²SCAN single point with electric field gradients (6 atoms, 1,452 k-points, 800 eV cutoff): 60 s on 4 vCPUs (Intel Xeon).", "r²SCAN single point (6 atoms, 726 k-points): 27 s on 4 vCPUs (Intel Xeon).", "Together these used 12 vCPU-minutes."]}}